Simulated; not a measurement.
{"formula": "Sc4W2Ge3C3", "space_group": "C2/c", "property": "orbital make-up of the electronic states", "method": {"name": "r²SCAN, with Löwdin's projections of the states", "program": "our DFT code", "known_error": "In our tests on 61 crystals, our DFT code and VASP agreed within 0.05 eV on a centre and 1 point on a share nine times in ten, but another choice of orbitals often changes a share by 10 to 60% of itself, and typically moves a centre by 0.1 eV, or by 0.3 for an early metal's d and 0.7 for a metal's p."}, "notes": ["Our DFT code projects the states on free atoms' orbitals, made orthogonal by Löwdin's method, and our own script averages over energy, so counts and shares are approximate.", "A shell's centre is the mean energy of the middle 80% of its filled states, over all its element's atoms, and its marks are the means around their 10% and 90% points. Its count includes its share of the bonds, so a formally empty shell has one too.", "Energies are from the Fermi level, and states are counted down to −17 eV. A shell may have gaps between its marks, so its centre is a mean and needn't be a level. Weight in a distant band can pull a mark far out, and the centre too.", "Densities of states are of both spins, and are converged to about 5%, except beside narrow peaks and in dips. Those at the Fermi level are averaged over about 0.1 eV, so beside a steep edge they take in its tail.", "The rest of the states lies in shells that aren't named, such as most elements' outer s, or in no orbital, as between the atoms. Most metals' empty p shells aren't projected on, so their neighbours' counts and shares take in part of that weight.", "The d shell of Sc is wide enough to take in part of the neighbours' states, so its weight in the filled states and at the Fermi level can be too high.", "These states are calculated without spin–orbit coupling, which would split W 5d."], "values": {"filled_shells": {"Sc 3d": {"electrons_per_atom": 1.9, "centre_eV": -2.82, "lower_mark_eV": null, "upper_mark_eV": -0.6}, "W 5d": {"electrons_per_atom": 4.8, "centre_eV": -3.53, "lower_mark_eV": null, "upper_mark_eV": -0.7}, "Ge 4s": {"electrons_per_atom": 1.5, "centre_eV": -8.86, "lower_mark_eV": -11.7, "upper_mark_eV": -4.6}, "Ge 4p": {"electrons_per_atom": 2.9, "centre_eV": -3.32, "lower_mark_eV": null, "upper_mark_eV": -1.3}, "C 2p": {"electrons_per_atom": 3.3, "centre_eV": -3.85, "lower_mark_eV": -5.5, "upper_mark_eV": -2.0}}, "states_at_the_fermi_level_per_eV_per_atom": 0.29, "mean_states_per_eV_per_atom_in_ranges_from_the_fermi_level": {"−1.5 to 0 eV": 0.33, "−0.3 to 0 eV": 0.27, "0 to 0.3 eV": 0.29, "0 to 1.5 eV": 0.43}, "shares_at_the_fermi_level_percent": {"Sc 3d": 36, "W 5d": 34, "Ge 4p": 17, "C 2p": 6, "Ge 4s": 2, "the rest": 5}, "states_at_the_fermi_level_per_eV_per_atom_of_its_element": {"Sc 3d": 0.31, "W 5d": 0.59, "Ge 4s": 0.019, "Ge 4p": 0.2, "C 2p": 0.066}}, "structure": {"cell": {"a": 9.682, "b": 5.627, "c": 13.55, "beta": 103.79}, "sites": [["Sc", "8f", 0.1152, 0.0743, 0.0973], ["Sc", "8f", 0.2128, 0.0897, 0.4024], ["W", "8f", 0.0638, 0.4114, 0.9218], ["Ge", "4e", 0, 0.8572, 0.25], ["Ge", "8f", 0.1393, 0.4485, 0.2485], ["C", "4c", 0.25, 0.25, 0], ["C", "8f", 0.0791, 0.2619, 0.4998]], "relaxed_in": "r²SCAN", "starting_structure": "a calculated one from the Open Quantum Materials Database"}, "ground_state": {"method": "r²SCAN", "program": "our DFT code", "energy_above_hull_meV_per_atom": 0, "magnetic_order": "none"}, "notes_on_the_results": {"notes": ["Part of Sc 3d lies far down, among the s bands, which pull its lower mark down to −8.2 eV, so that isn't given as a value.", "Part of W 5d lies far down, among the s bands, which pull its lower mark down to −8.2 eV, so that isn't given as a value.", "Part of Ge 4p lies far down, among the s bands, which pull its lower mark down to −7.5 eV, so that isn't given as a value.", "Within 1.5 eV of the Fermi level the density of states, per eV and atom and averaged over about 0.1 eV, is highest (0.53) at +0.95 eV. Within 1.5 eV of the Fermi level it is lowest (0.21) at the lower end of that range."]}, "run_times": {"this_property": ["Our DFT code, r²SCAN single point with density of states (24 atoms, 192 k-points, 980-point k-mesh for the density of states): 2.0 min on 16 vCPUs (AMD EPYC)."]}}